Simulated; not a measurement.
{"material": "amorphous SiO₂/largely crystalline HfO₂ with an oxide layer of 50% Al and 50% Mg, at 3.6×10¹⁴ cations/cm²", "family": "thinner and thicker dipole layers between amorphous silica and largely crystalline hafnia", "design": {"dopant": "Mg", "codopant": "Al", "share": 50, "cations": 4}, "added_cations_1e14_per_cm2": {"Al": 1.81, "Mg": 1.81}, "method": "Learned potentials made this structure. NEP89 quenched the two films, and PET-MAD relaxed them, and then, with every mass set to 25 u, melted the middle of the stack at 5000 K, held it at 3200 K for 4.5 ps, cooled it to 1400 K in 9 ps and then to 100 K, and relaxed it. r²SCAN at 500 eV (PAW, Γ point, dipole correction) then relaxed it for up to 12 steps, towards 0.12 eV/Å. Atoms tagged 0 stayed where the potentials put them, and those tagged 2 moved as one body. The undoped stacks' and crystalline oxides' values were calculated beforehand in the DFT code, with the same PAW files. A threshold shift is the vacuum step of a blank, which is the same stack with a layer of HfO₂, less this stack's. The blank's layer has as many cations as this one. What HSE06 adds to the blank is taken from a blank with eight. No cell was tested for whether bonds still join the silica to the hafnia.", "check_against_measurements": "At this dose the method failed its check. With La, Al and Y, mean shifts from the blank were 0.165 V off, where predicting no shift gives 0.166, though the three came out in the measured order. From the stack with no layer, which wasn't the check's zero, they were 0.05 V off. The measured values were interpolated or scaled from other doses, and the other elements and quantities are unchecked at this one. Measured with Al alone, in other stacks: +40 mV for each 10¹⁴/cm² (Suarez-Segovia et al., IEEE Electron Device Letters), and +0.12 V for 0.56 nm of its oxide (Zheng et al., IEEE Transactions on Electron Devices, 2022). Measured with Mg alone, in other stacks: −0.2 V (Ritzenthaler et al., ICICDT 2015) and −0.5 V (Sato et al., VLSI Symposium 2008), both at unknown doses.", "limits": "There is no silicon channel, gate metal or fixed charge, and the layer was put at the interface by hand. The potentials have no explicit long-range electrostatics. PET-MAD's energies favour large dipoles more than r²SCAN's do, so it probably exaggerates differences between layers. The slab's free faces can set its gap. The melt's height is fixed by an assumed volume for each oxide, which the added thickness mostly repeats.", "note": "This is one small glass. Its step scatters from glass to glass by 0.6 to 1.2 V, depending on the layer, so only the mean of many is a prediction. A state's shares are as the DFT code divides it among the atoms, and another division would give other shares.", "zero_of_the_shifts": "The blank only adds HfO₂ to HfO₂, which should shift nothing, yet its vacuum step lies 0.21 ± 0.05 V from that of the stack with no layer, for an unknown cause. So the zero of these shifts is unsure by about that much, and those from the blank were mostly more negative than the measured ones. This layer's mean shift is negative from the blank and positive from the stack with no layer, so the calculation doesn't show which way it moves a threshold.", "threshold_shift_of_all_cells_V": {"mean": -0.054, "standard_error": 0.075, "cells": 126, "mean_from_the_stack_with_no_layer": 0.156}, "r2SCAN": {"vacuum_step_hafnia_less_silica_eV": -0.967, "slab_gap_eV": 4.488, "highest_filled_state_shares": {"O": 0.94, "Si": 0.0, "Hf": 0.05, "Al": 0.0, "Mg": 0.0}, "lowest_empty_state_shares": {"O": 0.43, "Si": 0.01, "Hf": 0.56, "Al": 0.0, "Mg": 0.0}, "threshold_shift_V": -0.927, "largest_force_left_eV_per_angstrom": 0.578, "dopants": {"Al": {"effective_coordination_number": 3.72, "oxygen_bond_angstrom": 1.771, "share_of_its_oxygens_on_Si": 0.5, "share_of_its_oxygens_on_Hf": 0.5}, "Mg": {"effective_coordination_number": 4.39, "oxygen_bond_angstrom": 2.014, "share_of_its_oxygens_on_Si": 0.12, "share_of_its_oxygens_on_Hf": 1.0}}, "Si_O_Si_bridges": 45, "oxygens_on_one_Si": 6, "O_O_bonds": 0}, "structure_from_the_learned_potentials": {"cell_angstrom": [10.5, 10.5, 27.0], "elements": "O O O Si O Si O Si O O O Si Si O Si O Si O O Si O O O Si Si O O O Si Si O Si O Si O Si O Si O Si O O Si O Si O O O O Si O O O O O O O O O O Si O Si O Si O O O O O Si O O O O O Hf O Hf Hf Hf Hf O O O O Hf O O Hf O O Hf O O Hf O O Hf O O O Hf O O O O Hf O Hf Hf O O O Hf O Hf O Hf O Hf O O Hf O O O O O O O O O O Hf Hf O Hf O Hf O O Hf O O Al O O O Al Mg O Mg", "tags": "000101100101110000010110110111000110101010011011010010101100001101010001111121112211212122222212221121112121221222111212111222212112112122122112111111111", "positions_angstrom": [[5.747, 2.725, 7.447], [1.735, 3.892, 5.478], [0.318, 4.396, 7.625], [6.268, 3.006, 8.962], [6.294, 5.914, 7.307], [4.707, 3.828, 11.301], [1.412, 3.914, 9.845], [0.259, 4.372, 5.997], [9.318, 0.576, 5.217], [8.133, 5.491, 12.281], [5.131, 6.697, 5.211], [9.695, 9.687, 10.479], [0.55, 5.064, 9.114], [1.463, 1.935, 11.601], [8.843, 1.992, 5.877], [10.344, 5.91, 5.594], [7.461, 5.685, 8.409], [9.013, 8.357, 5.856], [1.593, 8.544, 7.581], [6.904, 8.096, 10.292], [6.5, 4.325, 5.256], [5.695, 8.845, 9.532], [9.99, 10.06, 12.058], [5.953, 2.95, 5.858], [1.569, 8.034, 9.109], [6.549, 7.666, 11.824], [3.918, 0.04, 8.443], [9.837, 5.482, 10.198], [9.799, 5.501, 11.869], [4.258, 8.956, 8.789], [9.634, 3.344, 5.387], [9.035, 6.769, 6.058], [1.346, 0.962, 8.249], [1.582, 3.498, 11.404], [5.548, 2.666, 12.085], [6.416, 5.857, 5.678], [0.38, 8.715, 9.971], [2.049, 9.017, 6.098], [6.749, 1.779, 9.948], [10.226, 0.905, 8.28], [7.163, 6.621, 9.669], [4.352, 7.884, 7.55], [3.193, 3.701, 6.206], [1.411, 6.435, 9.015], [6.578, 6.1, 12.311], [0.735, 9.336, 5.241], [3.022, 8.448, 9.746], [5.433, 5.249, 11.575], [9.304, 1.963, 7.446], [6.341, 1.333, 11.513], [8.743, 6.346, 7.631], [9.842, 10.011, 7.553], [0.354, 4.259, 12.214], [4.4, 3.028, 5.293], [8.244, 9.002, 10.299], [3.531, 5.275, 6.687], [4.938, 3.606, 9.704], [3.15, 3.953, 11.779], [7.236, 1.981, 5.542], [2.794, 10.474, 6.205], [9.833, 9.723, 5.953], [7.792, 6.409, 5.103], [8.944, 0.316, 13.235], [7.694, 0.964, 12.393], [3.943, 6.858, 6.314], [9.733, 0.664, 9.794], [7.516, 4.09, 8.726], [10.386, 6.7, 12.787], [2.828, 7.73, 5.5], [3.059, 2.506, 7.328], [2.815, 0.906, 7.558], [5.306, 0.107, 11.624], [2.109, 0.445, 17.49], [2.366, 10.391, 13.201], [3.708, 7.7, 13.022], [7.498, 7.656, 16.087], [0.489, 5.604, 21.467], [3.871, 2.657, 16.193], [9.117, 3.969, 16.45], [0.591, 1.602, 17.754], [2.24, 8.269, 20.362], [7.488, 5.605, 21.467], [7.715, 2.522, 16.123], [0.544, 3.087, 16.26], [7.489, 6.857, 19.883], [4.892, 10.401, 17.401], [9.238, 8.268, 20.365], [5.818, 2.485, 18.184], [7.486, 4.133, 20.079], [5.735, 3.018, 20.369], [0.487, 9.384, 20.079], [9.237, 4.457, 21.894], [7.49, 0.353, 21.473], [7.486, 1.607, 19.891], [8.628, 9.717, 14.358], [0.488, 0.352, 21.473], [5.743, 9.706, 21.894], [2.238, 4.455, 21.896], [2.397, 4.015, 16.347], [2.258, 2.948, 18.248], [7.491, 9.386, 20.075], [5.736, 7.924, 18.15], [7.357, 6.446, 17.821], [4.185, 5.134, 16.102], [5.733, 1.649, 21.845], [9.565, 5.224, 14.918], [2.236, 6.897, 21.834], [0.528, 6.93, 17.776], [5.738, 6.9, 21.836], [3.987, 5.605, 21.465], [3.957, 6.41, 14.456], [3.985, 4.132, 20.076], [9.236, 9.704, 21.897], [9.24, 1.647, 21.845], [4.125, 9.632, 12.947], [9.303, 8.13, 18.165], [5.723, 9.087, 16.303], [2.236, 1.645, 21.847], [9.075, 9.132, 16.261], [5.736, 4.459, 21.891], [3.814, 1.431, 17.771], [4.165, 7.652, 15.979], [5.216, 9.771, 14.519], [2.236, 3.015, 20.371], [0.488, 6.856, 19.881], [3.988, 6.858, 19.881], [2.241, 9.703, 21.892], [0.105, 7.594, 15.801], [9.24, 6.898, 21.839], [9.199, 2.717, 18.253], [2.251, 7.933, 18.272], [0.488, 1.605, 19.889], [2.025, 5.609, 14.706], [9.705, 0.332, 17.127], [9.236, 3.017, 20.37], [3.981, 6.589, 17.779], [3.985, 1.606, 19.889], [5.741, 8.269, 20.362], [5.627, 5.428, 18.189], [3.99, 0.352, 21.472], [3.993, 9.385, 20.078], [9.385, 5.528, 17.771], [7.579, 1.431, 17.713], [0.488, 4.132, 20.079], [6.062, 6.109, 13.868], [0.966, 0.76, 12.74], [2.077, 5.541, 17.586], [7.377, 10.108, 16.892], [7.289, 5.004, 16.342], [0.376, 6.329, 14.462], [5.661, 3.911, 16.767], [10.114, 1.308, 13.729], [7.786, 6.114, 14.823]]}, "structure_after_r2SCAN": {"cell_angstrom": [10.5, 10.5, 27.0], "elements": "O O O Si O Si O Si O O O Si Si O Si O Si O O Si O O O Si Si O O O Si Si O Si O Si O Si O Si O Si O O Si O Si O O O O Si O O O O O O O O O O Si O Si O Si O O O O O Si O O O O O Hf O Hf Hf Hf Hf O O O O Hf O O Hf O O Hf O O Hf O O Hf O O O Hf O O O O Hf O Hf Hf O O O Hf O Hf O Hf O Hf O O Hf O O O O O O O O O O Hf Hf O Hf O Hf O O Hf O O Al O O O Al Mg O Mg", "tags": "000101100101110000010110110111000110101010011011010010101100001101010001111121112211212122222212221121112121221222111212111222212112112122122112111111111", "positions_angstrom": [[5.747, 2.725, 7.447], [1.735, 3.892, 5.478], [0.318, 4.396, 7.625], [6.258, 3.026, 8.953], [6.294, 5.914, 7.307], [4.741, 3.886, 11.287], [1.481, 3.931, 9.81], [0.259, 4.372, 5.997], [9.318, 0.576, 5.217], [8.198, 5.522, 12.248], [5.131, 6.697, 5.211], [9.727, 9.703, 10.468], [0.586, 5.062, 9.096], [1.503, 1.948, 11.567], [8.843, 1.992, 5.877], [10.344, 5.91, 5.594], [7.461, 5.685, 8.409], [9.013, 8.357, 5.856], [1.593, 8.544, 7.581], [6.936, 8.124, 10.266], [6.5, 4.325, 5.256], [5.718, 8.868, 9.516], [10.039, 10.099, 12.031], [5.953, 2.95, 5.858], [1.59, 8.036, 9.107], [6.628, 7.704, 11.803], [3.918, 0.04, 8.443], [9.856, 5.459, 10.149], [9.857, 5.507, 11.811], [4.271, 8.959, 8.79], [9.634, 3.344, 5.387], [9.035, 6.769, 6.058], [1.346, 0.962, 8.249], [1.635, 3.51, 11.367], [5.608, 2.745, 12.067], [6.416, 5.857, 5.678], [0.405, 8.728, 9.962], [2.049, 9.017, 6.098], [6.714, 1.782, 9.911], [10.226, 0.905, 8.28], [7.174, 6.634, 9.66], [4.352, 7.884, 7.55], [3.193, 3.701, 6.206], [1.43, 6.44, 9.0], [6.646, 6.138, 12.261], [0.735, 9.336, 5.241], [3.042, 8.439, 9.74], [5.454, 5.315, 11.562], [9.304, 1.963, 7.446], [6.334, 1.379, 11.486], [8.743, 6.346, 7.631], [9.842, 10.011, 7.553], [0.399, 4.266, 12.159], [4.4, 3.028, 5.293], [8.274, 9.028, 10.26], [3.531, 5.275, 6.687], [4.952, 3.667, 9.69], [3.189, 3.972, 11.766], [7.236, 1.981, 5.542], [2.794, 10.474, 6.205], [9.833, 9.723, 5.953], [7.792, 6.409, 5.103], [8.945, 0.364, 13.16], [7.7, 0.991, 12.308], [3.943, 6.858, 6.314], [9.742, 0.683, 9.79], [7.516, 4.09, 8.726], [10.482, 6.726, 12.667], [2.828, 7.73, 5.5], [3.059, 2.506, 7.328], [2.815, 0.906, 7.558], [5.264, 0.192, 11.635], [2.463, 0.455, 17.452], [2.358, 10.529, 13.329], [3.826, 7.889, 13.013], [7.663, 7.693, 15.923], [0.672, 5.67, 21.293], [4.061, 2.741, 15.992], [9.282, 3.91, 16.307], [0.835, 1.568, 17.557], [2.423, 8.334, 20.188], [7.671, 5.671, 21.293], [7.811, 2.523, 15.982], [0.743, 3.078, 16.086], [7.672, 6.923, 19.709], [5.599, 10.819, 17.331], [9.421, 8.334, 20.191], [5.935, 2.757, 18.078], [7.67, 4.199, 19.905], [5.918, 3.083, 20.195], [0.67, 9.449, 19.905], [9.42, 4.523, 21.72], [7.673, 0.418, 21.299], [7.669, 1.672, 19.717], [8.644, 9.71, 14.217], [0.671, 0.417, 21.299], [5.926, 9.771, 21.72], [2.421, 4.521, 21.722], [2.567, 4.062, 16.177], [2.466, 2.997, 18.055], [7.674, 9.452, 19.902], [5.901, 8.097, 18.011], [7.612, 6.505, 17.654], [4.33, 5.24, 15.978], [5.916, 1.715, 21.671], [9.748, 5.183, 14.757], [2.419, 6.963, 21.66], [0.72, 6.929, 17.628], [5.921, 6.966, 21.663], [4.17, 5.67, 21.291], [4.131, 6.521, 14.364], [4.168, 4.197, 19.903], [9.419, 9.769, 21.723], [9.423, 1.713, 21.671], [4.145, 9.819, 13.072], [9.485, 8.123, 17.976], [6.068, 9.204, 16.244], [2.418, 1.711, 21.674], [9.389, 9.142, 16.05], [5.918, 4.525, 21.717], [4.056, 1.542, 17.603], [4.436, 7.774, 15.859], [5.3, 9.994, 14.599], [2.419, 3.08, 20.198], [0.671, 6.922, 19.708], [4.171, 6.923, 19.708], [2.424, 9.768, 21.718], [0.31, 7.546, 15.626], [9.424, 6.964, 21.665], [9.388, 2.598, 18.036], [2.421, 7.978, 18.092], [0.671, 1.67, 19.716], [2.205, 5.634, 14.535], [10.378, 0.165, 16.632], [9.419, 3.082, 20.197], [4.161, 6.691, 17.618], [4.168, 1.672, 19.716], [5.924, 8.334, 20.189], [5.84, 5.592, 18.0], [4.173, 0.418, 21.298], [4.176, 9.45, 19.904], [9.584, 5.502, 17.612], [7.504, 1.468, 17.578], [0.671, 4.197, 19.906], [6.177, 6.151, 13.824], [0.965, 0.828, 12.745], [2.255, 5.578, 17.432], [7.825, 10.13, 16.812], [7.509, 5.03, 16.196], [0.546, 6.297, 14.31], [5.827, 4.053, 16.584], [10.068, 1.408, 13.643], [7.978, 6.125, 14.677]]}, "run_times": ["melt and quench of 2 cells with the learned potential PET-MAD, 64 runs (153 atoms): 1,910 to 5,342 s each on 4 vCPUs (AMD EPYC, Intel Xeon).", "r²SCAN relaxation, 128 runs (153 atoms): 105 to 599 s each on 16 vCPUs (AMD EPYC, Intel Xeon).", "HSE06 single point, 3 runs (153 atoms): 315 to 392 s each on 16 vCPUs (AMD EPYC)."]}